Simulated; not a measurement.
{"material": "SrTiO₃/Sr₀.₅Pb₀.₅TiO₃ on SrTiO₃(001)", "family": "junctions of perovskite oxides", "design": {"substrate": "SrTiO3", "face": "001", "first": "SrTiO3", "second": "Sr0.5Pb0.5TiO3"}, "junction": "SrTiO₃/Sr₀.₅Pb₀.₅TiO₃ on SrTiO₃(001)", "structure": "perovskite", "substrate": "SrTiO₃", "face": "(001)", "method": {"program": "dft", "version": "0.2.0 for most permittivities and relaxations of superlattices", "settings": "PAW at 520 eV. Each layer is relaxed in r²SCAN as a strained bulk crystal. Its band edges are those of a dielectric-dependent hybrid, which is PBE0 with its share of exact exchange set once to the inverse of the layer's electronic permittivity in r²SCAN. r²SCAN adds the shifts from a finer k-mesh and from spin–orbit coupling. The potentials at the atoms of an r²SCAN superlattice line up the two layers, whose middles are held while the interfaces relax, and the barriers are the mean of its two interfaces'."}, "check_against_measurements": {"summary": "The barrier for holes was compared with five measured junctions (Schafranek et al., 2011; Treske et al., 2015; Baniecki et al., 2017; Kim et al., 2019; Hoffmann et al., 2026), which are too few for a verdict. Two of the five are photoemission values that their authors think 0.3 and 0.4 eV too small, and two more junctions were left out since laboratories disagree. Its mean error was 0.58 eV in a value, more than the measured values' mean size of 0.34 eV, and 0.43 eV in a change between two junctions, which beats predicting no change (0.73 eV) only through one of the five. Two barriers calculated as 1.1 eV were measured as 0.16 and 0.30 eV, and one calculated as −0.54 eV as 0.15 eV. HSE06, which hadn't been chosen beforehand, did better on the same five, with 0.37 eV in a value and 0.16 eV in a change. The barrier for electrons did worse than predicting no change, with a mean error of 1.2 eV on six junctions, whose values were derived from valence offsets and gaps, or from tunnelling fits that their authors call underestimates (Kim et al., 2017 and 2019; Cho et al., 2021). Alloys and the gaps are unchecked.", "properties": {"barrier for holes": {"bar": "missed, with too few cases, an error in a change of 0.43 eV, against a bar of 0.35 and 0.73 for predicting no change, and an error in a value of 0.58 eV, against a bar of 0.17", "least_change_taken_as_resolved": "0.75 eV"}}, "failed": {"barrier for electrons": "an error in a change of 0.83 eV, against a bar of 0.13 and 0.27 for predicting no change"}}, "warnings": "An alloy is one small ordered cell, the interfaces are undoped, and the atoms don't vibrate. Whether a layer could be grown, or would relax its strain, separate or take another structure, is untested. Each bulk layer keeps a centre of inversion, so a ferroelectric is calculated unpolarised. The superlattice's free planes can polarise. In five junctions with a titanate, barring their moves in the plane changed the r²SCAN line-up by up to 0.05 eV. Relaxed in the DFT code's r²SCAN, eleven alloys' lattice constants lay from 0.1% below to 0.8% above the interpolated ones, so an alloy's strains can be out by that much. Two B cations in equal amounts are in rock-salt order, whose gap may be far from a random alloy's. The layers share an AO plane at one interface and a BO₂ plane at the other, and the barriers are the mean of the two. Those planes leave no charge even where the cations' valences differ, so any electron gas is left out.", "definitions": "The barrier for electrons is the second layer's conduction edge less the first's, and that for holes is the first's valence edge less the second's. Of the four methods, the last is the result, and the only one that the check against measurements speaks of. The substrate only sets the lattice in the plane. Strain is positive under tension, against a lattice that in an alloy is interpolated linearly between calculated ones.", "barriers_from_the_first_layer_into_the_second_eV": {"r²SCAN": {"electrons": 0.011, "holes": -0.525}, "HSE06": {"electrons": 0.027, "holes": -0.814}, "dielectric-dependent hybrid": {"electrons": -0.052, "holes": -0.835}, "that hybrid with spin–orbit coupling": {"electrons": -0.068, "holes": -0.843}}, "calculated_alignment": "between straddling and staggered, as one barrier is under 0.1 eV", "layers": [{"material": "SrTiO₃", "is_an_ordered_model_of_an_alloy": false, "strains_along_the_cell_vectors_in_the_plane_percent": [0.0, 0.0], "principal_strains_in_the_plane_percent": [0.0, 0.0], "strain_along_the_growth_percent": -0.07, "mean_bonds_A": {"Ti–O": 1.955}, "mean_B_O_B_angles_degrees": {"in the plane": 174.8, "across the plane": 172.7}, "electronic_permittivity_r2scan": 5.65, "share_of_exact_exchange": 0.177, "orbitals_of_the_edges_r2scan": {"valence": {"O 2p": 0.995, "Ti 3d": 0.005}, "conduction": {"Ti 3d": 1.0}}, "gap_eV": {"r²SCAN": 2.306, "HSE06": 3.384, "dielectric-dependent hybrid": 3.457, "that hybrid with spin–orbit coupling": 3.447}, "structure_before_relaxing_A": {"symbols": ["O", "O", "O", "O", "O", "O", "O", "O", "O", "O", "O", "O", "Ti", "Ti", "Ti", "Ti", "Sr", "Sr", "Sr", "Sr"], "cell": [[5.524, 0.0, 0.0], [0.0, 5.524, 0.0], [0.0, 0.0, 7.812]], "positions": [[1.2429, 1.5191, -0.195303], [4.0049, 1.2429, 0.195303], [1.5191, 4.2811, -0.195303], [4.2811, 4.0049, 0.195303], [0.276196, 0.0, 1.953], [2.485804, 2.762, 1.953], [1.2429, 1.5191, 4.101303], [4.0049, 1.2429, 3.710697], [1.5191, 4.2811, 4.101303], [4.2811, 4.0049, 3.710697], [-0.276196, 0.0, 5.859], [3.038196, 2.762, 5.859], [0.0, 0.0, 0.0], [2.762, 2.762, 0.0], [0.0, 0.0, 3.906], [2.762, 2.762, 3.906], [2.762, 0.0, 1.953], [0.0, 2.762, 1.953], [2.762, 0.0, 5.859], [0.0, 2.762, 5.859]]}, "structure_after_relaxing_A": {"symbols": ["O", "O", "O", "O", "O", "O", "O", "O", "O", "O", "O", "O", "Ti", "Ti", "Ti", "Ti", "Sr", "Sr", "Sr", "Sr"], "cell": [[5.524, 0.0, 0.0], [0.0, 5.524, 0.0], [0.0, 0.0, 7.806598]], "positions": [[1.380011, 1.382032, 7.718395], [4.142011, 1.379968, 0.088204], [1.381989, 4.144032, 7.718395], [4.143989, 4.141968, 0.088204], [0.123908, 0.000296, 1.95165], [2.638092, 2.762296, 1.95165], [1.380011, 1.382032, 3.991503], [4.142011, 1.379968, 3.815095], [1.381989, 4.144032, 3.991503], [4.143989, 4.141968, 3.815095], [5.400092, -0.000296, 5.854949], [2.885908, 2.761704, 5.854949], [0.0, -0.0, -0.0], [2.762, 2.762, -0.0], [0.0, -0.0, 3.903299], [2.762, 2.762, 3.903299], [2.764419, -0.000317, 1.95165], [-0.002419, 2.761683, 1.95165], [2.759581, 0.000317, 5.854949], [0.002419, 2.762317, 5.854949]]}}, {"material": "Sr₀.₅Pb₀.₅TiO₃", "is_an_ordered_model_of_an_alloy": true, "strains_along_the_cell_vectors_in_the_plane_percent": [-0.36, -0.36], "principal_strains_in_the_plane_percent": [-0.36, -0.36], "strain_along_the_growth_percent": 0.46, "mean_bonds_A": {"Ti–O": 1.961}, "mean_B_O_B_angles_degrees": {"in the plane": 172.2, "across the plane": 179.9}, "electronic_permittivity_r2scan": 6.53, "share_of_exact_exchange": 0.153, "orbitals_of_the_edges_r2scan": {"valence": {"O 2p": 0.734, "Pb 6s": 0.264}, "conduction": {"Ti 3d": 0.994}}, "gap_eV": {"r²SCAN": 1.791, "HSE06": 2.598, "dielectric-dependent hybrid": 2.571, "that hybrid with spin–orbit coupling": 2.535}, "structure_before_relaxing_A": {"symbols": ["O", "O", "O", "O", "O", "O", "O", "O", "O", "O", "O", "O", "Ti", "Ti", "Ti", "Ti", "Sr", "Pb", "Sr", "Pb"], "cell": [[5.524, 0.0, 0.0], [0.0, 5.524, 0.0], [0.0, 0.0, 7.857019]], "positions": [[1.2429, 1.5191, -0.196435], [4.0049, 1.2429, 0.196435], [1.5191, 4.2811, -0.196435], [4.2811, 4.0049, 0.196435], [0.276186, 0.0, 1.964255], [2.485814, 2.762, 1.964255], [1.5191, 1.2429, 4.124945], [4.2811, 1.5191, 3.732074], [1.2429, 4.0049, 4.124945], [4.0049, 4.2811, 3.732074], [-0.276186, 0.0, 5.892764], [3.038186, 2.762, 5.892764], [0.0, 0.0, 0.0], [2.762, 2.762, 0.0], [0.0, 0.0, 3.928509], [2.762, 2.762, 3.928509], [2.762, 0.0, 1.964255], [0.0, 2.762, 1.964255], [2.762, 0.0, 5.892764], [0.0, 2.762, 5.892764]]}, "structure_after_relaxing_A": {"symbols": ["O", "O", "O", "O", "O", "O", "O", "O", "O", "O", "O", "O", "Ti", "Ti", "Ti", "Ti", "Sr", "Pb", "Sr", "Pb"], "cell": [[5.524, 0.0, 0.0], [0.0, 5.524, 0.0], [0.0, -0.000432, 7.875706]], "positions": [[1.302076, 1.459472, 7.873967], [4.034613, 1.272602, 0.001596], [1.489387, 4.250966, 7.87411], [4.221924, 4.064096, 0.00174], [0.002323, -0.000108, 1.968927], [2.759431, 2.761892, 1.968927], [1.489387, 1.272387, 3.93945], [4.221924, 1.459688, 3.936113], [1.302076, 4.06388, 3.939593], [4.034613, 4.251182, 3.936257], [5.521677, -0.000324, 5.90678], [2.764569, 2.761676, 5.90678], [-0.0, 0.0, 0.0], [2.762, 2.762, -0.0], [-0.0, -0.000216, 3.937853], [2.762, 2.761784, 3.937853], [2.762085, -0.000108, 1.968927], [0.00027, 2.761892, 1.968927], [2.761915, -0.000324, 5.90678], [-0.00027, 2.761676, 5.90678]]}}], "superlattice": {"thicknesses_A": {"Sr₀.₅Pb₀.₅TiO₃": 21.7, "SrTiO₃": 25.4}, "atoms_held": [1, 3, 6, 8, 11, 14, 17, 20, 23, 26, 29, 31, 34, 36, 39, 42, 45, 48, 51, 53, 56, 59, 63, 66, 70, 73, 76, 79, 82, 85, 89, 92, 95, 98, 102, 105, 108, 111, 115, 118], "structure_before_relaxing_A": {"symbols": ["O", "O", "O", "O", "O", "O", "O", "O", "O", "O", "O", "O", "O", "O", "O", "O", "O", "O", "O", "O", "O", "O", "O", "O", "O", "O", "O", "O", "O", "O", "O", "O", "O", "Ti", "Ti", "Ti", "Ti", "Ti", "Ti", "Ti", "Ti", "Ti", "Ti", "Ti", "Sr", "Sr", "Sr", "Pb", "Pb", "Pb", "Sr", "Sr", "Pb", "Pb", "Pb", "O", "O", "O", "O", "O", "O", "O", "O", "O", "O", "O", "O", "O", "O", "O", "O", "O", "O", "O", "O", "O", "O", "O", "O", "O", "O", "O", "O", "O", "O", "O", "O", "O", "O", "O", "O", "O", "O", "O", "Ti", "Ti", "Ti", "Ti", "Ti", "Ti", "Ti", "Ti", "Ti", "Ti", "Ti", "Ti", "Ti", "Sr", "Sr", "Sr", "Sr", "Sr", "Sr", "Sr", "Sr", "Sr", "Sr", "Sr", "Sr", "Sr"], "cell": [[5.524, 0.0, 0.0], [0.0, 5.524, 0.0], [0.0, -0.001188, 47.029635]], "positions": [[1.302076, 1.458716, 47.027896], [1.302076, 1.459472, 7.873967], [1.302076, 1.45904, 15.749673], [4.034613, 1.27217, 7.877302], [4.034613, 1.271738, 15.753008], [1.489387, 4.25021, 47.028039], [1.489387, 4.250966, 7.87411], [1.489387, 4.250534, 15.749816], [4.221924, 4.063664, 7.877446], [4.221924, 4.063232, 15.753152], [0.002323, 5.523892, 1.968927], [0.002323, 5.52346, 9.844633], [0.002323, 5.523028, 17.720339], [2.759431, 2.761892, 1.968927], [2.759431, 2.76146, 9.844633], [2.759431, 2.761028, 17.720339], [1.489387, 1.272387, 3.93945], [1.489387, 1.271955, 11.815156], [1.489387, 1.271523, 19.690862], [4.221924, 1.459688, 3.936113], [4.221924, 1.459256, 11.811819], [4.221924, 1.458824, 19.687525], [1.302076, 4.06388, 3.939593], [1.302076, 4.063448, 11.815299], [1.302076, 4.063016, 19.691005], [4.034613, 4.251182, 3.936257], [4.034613, 4.25075, 11.811963], [4.034613, 4.250318, 19.687669], [5.521677, 5.523676, 5.90678], [5.521677, 5.523244, 13.782486], [2.764569, 2.761676, 5.90678], [2.764569, 2.761244, 13.782486], [2.764569, 2.760812, 21.658192], [0.0, -0.0, -0.0], [0.0, 5.523568, 7.875706], [0.0, 5.523136, 15.751412], [2.762, 2.761568, 7.875706], [2.762, 2.761136, 15.751412], [0.0, 5.523784, 3.937853], [0.0, 5.523352, 11.813559], [0.0, 5.52292, 19.689265], [2.762, 2.761784, 3.937853], [2.762, 2.761352, 11.813559], [2.762, 2.76092, 19.689265], [2.762085, 5.523892, 1.968927], [2.762085, 5.52346, 9.844633], [2.762085, 5.523028, 17.720339], [0.00027, 2.761892, 1.968927], [0.00027, 2.76146, 9.844633], [0.00027, 2.761028, 17.720339], [2.761915, 5.523676, 5.90678], [2.761915, 5.523244, 13.782486], [5.52373, 2.761676, 5.90678], [5.52373, 2.761244, 13.782486], [5.52373, 2.760812, 21.658192], [1.380011, 1.380844, 23.521638], [1.380011, 1.380844, 31.328236], [1.380011, 1.380844, 39.134834], [4.142011, 1.37878, 23.698045], [4.142011, 1.37878, 31.504643], [4.142011, 1.37878, 39.311241], [4.142011, 1.379968, 0.088204], [1.381989, 4.142844, 23.521638], [1.381989, 4.142844, 31.328236], [1.381989, 4.142844, 39.134834], [4.143989, 4.14078, 23.698045], [4.143989, 4.14078, 31.504643], [4.143989, 4.14078, 39.311241], [4.143989, 4.141968, 0.088204], [0.123908, 5.523108, 25.561491], [0.123908, 5.523108, 33.368089], [0.123908, -0.000892, 41.174687], [2.638092, 2.761108, 25.561491], [2.638092, 2.761108, 33.368089], [2.638092, 2.761108, 41.174687], [1.380011, 1.380844, 27.601344], [1.380011, 1.380844, 35.407942], [1.380011, 1.380844, 43.21454], [4.142011, 1.37878, 27.424936], [4.142011, 1.37878, 35.231534], [4.142011, 1.37878, 43.038132], [1.381989, 4.142844, 27.601344], [1.381989, 4.142844, 35.407942], [1.381989, 4.142844, 43.21454], [4.143989, 4.14078, 27.424936], [4.143989, 4.14078, 35.231534], [4.143989, 4.14078, 43.038132], [5.400092, 5.522516, 21.658192], [5.400092, 5.522516, 29.46479], [5.400092, 5.522516, 37.271388], [5.400092, 5.522516, 45.077986], [2.885908, 2.760516, 29.46479], [2.885908, 2.760516, 37.271388], [2.885908, 2.760516, 45.077986], [0.0, 5.522812, 23.609841], [0.0, 5.522812, 31.416439], [0.0, 5.522812, 39.223037], [2.762, 2.760812, 23.609841], [2.762, 2.760812, 31.416439], [2.762, 2.760812, 39.223037], [2.762, 2.762, -0.0], [0.0, 5.522812, 27.51314], [0.0, 5.522812, 35.319738], [0.0, 5.522812, 43.126336], [2.762, 2.760812, 27.51314], [2.762, 2.760812, 35.319738], [2.762, 2.760812, 43.126336], [2.764419, 5.522495, 25.561491], [2.764419, 5.522495, 33.368089], [2.764419, 5.522495, 41.174687], [5.521581, 2.760495, 25.561491], [5.521581, 2.760495, 33.368089], [5.521581, 2.760495, 41.174687], [2.759581, 5.523129, 21.658192], [2.759581, 5.523129, 29.46479], [2.759581, -0.000871, 37.271388], [2.759581, -0.000871, 45.077986], [0.002419, 2.761129, 29.46479], [0.002419, 2.761129, 37.271388], [0.002419, 2.761129, 45.077986]]}, "structure_after_relaxing_A": {"symbols": ["O", "O", "O", "O", "O", "O", "O", "O", "O", "O", "O", "O", "O", "O", "O", "O", "O", "O", "O", "O", "O", "O", "O", "O", "O", "O", "O", "O", "O", "O", "O", "O", "O", "Ti", "Ti", "Ti", "Ti", "Ti", "Ti", "Ti", "Ti", "Ti", "Ti", "Ti", "Sr", "Sr", "Sr", "Pb", "Pb", "Pb", "Sr", "Sr", "Pb", "Pb", "Pb", "O", "O", "O", "O", "O", "O", "O", "O", "O", "O", "O", "O", "O", "O", "O", "O", "O", "O", "O", "O", "O", "O", "O", "O", "O", "O", "O", "O", "O", "O", "O", "O", "O", "O", "O", "O", "O", "O", "O", "Ti", "Ti", "Ti", "Ti", "Ti", "Ti", "Ti", "Ti", "Ti", "Ti", "Ti", "Ti", "Ti", "Sr", "Sr", "Sr", "Sr", "Sr", "Sr", "Sr", "Sr", "Sr", "Sr", "Sr", "Sr", "Sr"], "cell": [[5.524, 0.0, 0.0], [0.0, 5.524, 0.0], [0.0, -0.001188, 47.029635]], "positions": [[1.317546, 1.443041, 46.974835], [1.302076, 1.459472, 7.873967], [1.303361, 1.459808, 15.737368], [4.034613, 1.27217, 7.877302], [4.037377, 1.275189, 15.761062], [1.461876, 4.221306, 46.9793], [1.489387, 4.250966, 7.87411], [1.489723, 4.251568, 15.738017], [4.221924, 4.063664, 7.877446], [4.220501, 4.066785, 15.761758], [0.043268, 5.52866, 1.972079], [0.002323, 5.52346, 9.844633], [0.032137, 5.523409, 17.716104], [2.724031, 2.759366, 1.972076], [2.759431, 2.76146, 9.844633], [2.729787, 2.761862, 17.71588], [1.492955, 1.267364, 3.957463], [1.489387, 1.271955, 11.815156], [1.479999, 1.28197, 19.716117], [4.224034, 1.457217, 3.918167], [4.221924, 1.459256, 11.811819], [4.214262, 1.45481, 19.650113], [1.303343, 4.060684, 3.958942], [1.302076, 4.063448, 11.815299], [1.307987, 4.072577, 19.716475], [4.036413, 4.247767, 3.918531], [4.034613, 4.25075, 11.811963], [4.03764, 4.248353, 19.65215], [5.508659, 5.524084, 5.907396], [5.521677, 5.523244, 13.782486], [2.778896, 2.759923, 5.907447], [2.764569, 2.761244, 13.782486], [2.817138, 2.761813, 21.64779], [-0.004489, -0.013543, 0.001324], [0.0, 5.523568, 7.875706], [0.00213, 5.524318, 15.749069], [2.762, 2.761568, 7.875706], [2.758553, 2.762868, 15.749237], [0.003326, 5.516955, 3.937931], [0.0, 5.523352, 11.813559], [-0.00054, 5.52414, 19.683223], [2.756339, 2.756897, 3.937877], [2.762, 2.761352, 11.813559], [2.771407, 2.763113, 19.683315], [2.760463, 5.51565, 1.965084], [2.762085, 5.52346, 9.844633], [2.760071, 5.526692, 17.716921], [-0.009527, 2.74365, 1.974349], [0.00027, 2.76146, 9.844633], [0.003161, 2.763888, 17.713736], [2.76517, 5.520479, 5.906952], [2.761915, 5.523244, 13.782486], [5.519075, 2.756543, 5.908552], [5.52373, 2.761244, 13.782486], [5.540288, 2.761161, 21.644152], [1.324171, 1.437334, 23.575473], [1.380011, 1.380844, 31.328236], [1.356574, 1.404086, 39.142938], [4.072398, 1.31048, 23.680768], [4.142011, 1.37878, 31.504643], [4.118298, 1.354993, 39.302043], [4.061619, 1.298187, 0.029356], [1.451985, 4.214082, 23.575328], [1.381989, 4.142844, 31.328236], [1.405404, 4.166122, 39.143416], [4.195529, 4.08989, 23.684835], [4.143989, 4.14078, 31.504643], [4.167619, 4.117024, 39.302347], [4.210472, 4.075287, 0.02851], [0.090644, 5.52405, 25.565414], [0.123908, 5.523108, 33.368089], [0.099469, -0.001993, 41.174501], [2.672385, 2.759412, 25.565459], [2.638092, 2.761108, 33.368089], [2.662582, 2.758866, 41.174475], [1.415502, 1.344935, 27.590554], [1.380011, 1.380844, 35.407942], [1.43877, 1.320322, 43.186935], [4.178151, 1.413149, 27.444257], [4.142011, 1.37878, 35.231534], [4.200011, 1.435448, 43.066731], [1.348159, 4.107125, 27.589067], [1.381989, 4.142844, 35.407942], [1.322401, 4.081762, 43.186438], [4.110073, 4.174347, 27.443746], [4.143989, 4.14078, 35.231534], [4.08554, 4.197603, 43.064681], [5.463897, 5.524173, 21.647891], [5.409379, 5.522751, 29.466993], [5.400092, 5.522516, 37.271388], [5.452725, 5.520474, 45.079899], [2.877012, 2.761486, 29.467034], [2.885908, 2.760516, 37.271388], [2.833533, 2.761181, 45.079879], [0.006751, 5.523219, 23.615257], [0.0, 5.522812, 31.416439], [-0.002792, 5.522728, 39.222158], [2.76832, 2.76159, 23.615911], [2.762, 2.760812, 31.416439], [2.764768, 2.76067, 39.22215], [2.758977, 2.750498, 0.001056], [-0.002327, 5.522148, 27.516339], [0.0, 5.522812, 35.319738], [0.0031, 5.520332, 43.126213], [2.765924, 2.759979, 27.516396], [2.762, 2.760812, 35.319738], [2.758415, 2.758613, 43.126169], [2.7614, 5.521349, 25.570149], [2.764419, 5.522495, 33.368089], [2.76205, 5.52424, 41.17347], [5.527299, 2.759132, 25.562476], [5.521581, 2.760495, 33.368089], [5.523508, 2.762096, 41.174481], [2.765515, 5.524821, 21.654375], [2.760247, 5.51887, 29.467011], [2.759581, -0.000871, 37.271388], [2.763534, -0.006537, 45.074677], [0.002469, 2.757043, 29.465838], [0.002419, 2.761129, 37.271388], [-0.002187, 2.754804, 45.081861]]}}, "run_times": ["r²SCAN relaxation of a strained layer in the DFT code, 2 runs (20 atoms): 23 to 38 s each on 16 vCPUs (AMD EPYC).", "r²SCAN bands and permittivity of a strained layer in the DFT code (20 atoms): 263 s on 16 vCPUs (AMD EPYC).", "r²SCAN, HSE06, dielectric-dependent hybrid and spin–orbit levels of a strained layer in the DFT code, 2 runs (20 atoms): 81 to 105 s each on 16 vCPUs (AMD EPYC).", "r²SCAN relaxation of a strained layer in the DFT code, 2 runs (20 atoms): 47 to 50 s each on 16 vCPUs (AMD EPYC).", "r²SCAN bands and permittivity of a strained layer in the DFT code (20 atoms): 72 s on 16 vCPUs (AMD EPYC).", "r²SCAN relaxation of the superlattice (120 atoms): 392 s on 16 vCPUs (Intel Xeon)."]}